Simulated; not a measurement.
{"formula": "ZrCrP", "space_group": "P4/nmm", "property": "magnetic ground state among collinear orders", "method": {"name": "r²SCAN", "program": "dft", "known_error": "On metals of V to Ni other than oxides and halides in our tests, it told rightly whether a magnet has a net moment or is an antiferromagnet in 82 of 96, made strong magnets' net moments 14% too large on average, and gave moments to 13 of 22 that have no magnetic order. Its competing phases and elements may have used any of our builds. Put on one zero, their energies agreed within 0.13 meV per atom in nine of ten, but about one magnetic run in fifty ended in another state."}, "notes": ["The moments are spins alone, and a site's is that within a sphere whose radius is about 0.4 of its atom's shortest bond.", "r²SCAN puts the magnetic metals Cr, Fe and Co too low in energy beside many of their compounds, so one that has been made can seem unstable, most of all where that element is among its competing phases.", "Plain r²SCAN's moments in the antiferromagnetic metals that we tested were about right where the measured ones are large, but 1 to 2 μB too high where those are about 2 μB or less. Plain r²SCAN also gives moments, small or large, to many metals that have no magnetic order.", "r²SCAN's large moments on Cr made several metals' volumes over 5% too large in our tests."], "caution": "Some of these results are doubtful; see the notes after them.", "values": {"magnetic_order": "antiferromagnetic", "kind_of_order_is_decided_in_this_method": true, "net_moment_μB_per_formula_unit": 0.0, "site_moments_μB": {"Cr": [2.57, -2.57]}, "list_of_orders": [{"order": "the ground state's order (spins opposed in all of the Cr–Cr pairs at 2.59 Å, none at 3.67 Å and none at 6.88 Å)", "energy_meV_per_magnetic_atom": -346}, {"order": "spins opposed in all of the Cr–Cr pairs at 2.59 Å, none at 3.67 Å and all at 6.88 Å", "energy_meV_per_magnetic_atom": -339}, {"order": "spins opposed in half of the Cr–Cr pairs at 2.59 Å, all at 3.67 Å and all at 6.88 Å", "energy_meV_per_magnetic_atom": -56}, {"order": "spins opposed in half of the Cr–Cr pairs at 2.59 Å, half at 3.67 Å and all at 6.88 Å", "energy_meV_per_magnetic_atom": -53}, {"order": "parallel spins (1.5 μB on Cr)", "energy_meV_per_magnetic_atom": 0}]}, "structure": {"origin_choice": 2, "cell": {"a": 3.669, "c": 6.879}, "sites": [["Zr", "2c", 0.25, 0.25, 0.3503], ["Cr", "2a", 0.75, 0.25, 0], ["P", "2c", 0.25, 0.25, 0.7556]], "relaxed_in": "r²SCAN", "starting_structure": "a calculated one from the Alexandria database"}, "ground_state": {"method": "r²SCAN", "program": "dft", "energy_above_hull_meV_per_atom": 33}, "notes_on_the_results": {"notes": ["By their coarse meshes of k-points, the list's energies can be several meV off.", "The crystal's relaxation began in space group C2/m with 6 atoms in the primitive cell, and ended within 0.03 Å of the higher symmetry of space group P4/nmm.", "Another structure of this formula, one from the Materials Project in space group Pnma, lies 12 meV per atom below the crystal.", "Spins are opposed in all of the Cr–Cr pairs at 2.59 Å and in none at 3.67 Å. The spins form alternating (100) layers, 1.8 Å apart.", "This is the lowest state found from 23 collinear starts. The list's distances and energies, per Cr, are from rougher runs with fewer k-points, on one structure close to the final one. With the two compared states relaxed and with the full k-points, this state lies 284 meV per Cr below parallel spins. The list leaves out further states, from +36 up."]}}